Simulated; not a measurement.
{"formula": "HfTa14Nb", "space_group": "Cmmm", "property": "plasma frequency and Fermi velocity", "method": {"name": "r²SCAN", "program": "The DFT code and BoltzTraP2 26.3.1", "known_error": "In our tests on 28 metals, its plasma frequencies missed the measured ones by 13% in the median and were mostly too high, most of all in the magnets Fe and FeSn, at 1.7 and 2.6 times the measured."}, "notes": ["BoltzTraP2 interpolated the bands from 6636 irreducible k-points. The sums over the Fermi surface are at 300 K, without spin–orbit coupling. The plasma frequency is Drude's, unscreened. All electrons are taken to have one mean free path λ, which isn't calculated. Correlations that make electrons heavier are left out."], "values": {"plasma_frequency_eV": 6.35, "rms_fermi_velocity_1e5_m_per_s": 4.74, "resistivity_times_mean_free_path_1e-16_ohm_m2": 6.27, "lowest_plasma_frequency_eV": 5.77, "highest_plasma_frequency_eV": 7.31, "resistivity_times_mean_free_path_along_best_axis_1e-16_ohm_m2": 4.76, "resistivity_times_mean_free_path_along_worst_axis_1e-16_ohm_m2": 7.62}, "structure": {"cell": {"a": 6.637, "b": 9.391, "c": 9.365}, "sites": [["Hf", "2a", 0, 0, 0], ["Ta", "2c", 0.5, 0, 0.5], ["Ta", "2d", 0, 0, 0.5], ["Ta", "4e", 0.25, 0.25, 0], ["Ta", "4f", 0.25, 0.25, 0.5], ["Ta", "8n", 0, 0.2458, 0.2507], ["Ta", "8o", 0.257, 0, 0.2542], ["Nb", "2b", 0.5, 0, 0]], "relaxed_in": "r²SCAN", "starting_structure": "a calculated one from the Alexandria database"}, "ground_state": {"method": "r²SCAN", "program": "dft", "energy_above_hull_meV_per_atom": 39, "magnetic_order": "none"}, "notes_on_the_results": {"notes": ["The plasma frequency is 7.31 eV along a, 5.87 along b and 5.77 along c, with a root mean square of 6.35. On their own k-mesh, these sums have 1.26 states per eV and atom at the Fermi level.", "The resistivity times λ is 4.76 × 10⁻¹⁶ Ω m² along a, 7.27 along b and 7.62 along c, with a harmonic mean of 6.27."]}, "run_times": {"this_property": ["r²SCAN single point with band energies, 20 runs (16 atoms, 144 k-points): from 15 s (bands at 55 k-points) to 2.0 min (bands at 884 k-points) on 16 vCPUs, summing to 19 min.", "BoltzTraP2, band interpolation and Boltzmann transport, 5 runs (16 atoms, 18 bands): from 5 s (55 irreducible k-points) to 37 s (2,316 irreducible k-points) on 4 vCPUs (AMD EPYC), summing to 67 s.", "BoltzTraP2, band interpolation and Boltzmann transport (16 atoms, 18 bands, 6,636 irreducible k-points): 2.9 min on 32 vCPUs (AMD EPYC).", "Together these used 6.8 vCPU-hours."]}}